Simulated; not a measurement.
{"material": "amorphous GaScO₃ on 4H-SiC", "family": "amorphous insulators on GaN and silicon carbide", "design": {"channel": "4H-SiC", "host": "Ga", "guest": "Sc", "share": 0.5, "nitrogen": 0}, "what": "one periodic stack of amorphous GaScO₃ and 4H-SiC(0001), with two interfaces", "formula": "Ga21Sc21C120H24O75Si120", "method": "Quenched from the melt with the learned potential PET-MAD, and partly relaxed in r²SCAN with the channel's inner planes held. The barriers use this stack's line-up, HSE06 edges for the channel, and dielectric-dependent PBE0 edges for the vibrating glass. The channel is two mirrored halves, whose backs are capped with hydrogen and face each other across a gap.", "check_against_measurements": {"summary": "Barriers for holes were compared with 18 photoemission values from three groups, mostly of simple oxides on GaN. A change of insulator within one group's values was 0.63 eV off, against 1.03 eV for predicting no change, but among the metal oxides alone it was hardly better than predicting no change. Barriers for electrons failed the same check (1.6 eV off, no better than no change), and oxynitrides, the interface's own dipole and the other properties are unchecked.", "properties": {"barrier for holes": {"bar": "missed, with an error in a change of 0.63 eV, where 0.5 was allowed and predicting no change gives 1.03", "least_change_taken_as_resolved": "0.65 eV"}}, "failed": {"barrier for electrons": "an error in a change of 1.63 eV, against a bar of 0.50 and 1.60 for predicting no change"}}, "known_limit": "Against 12 measured cases on GaN and SiC, ten of this method's conduction edges were within about 0.8 eV, as often high as low. MgO's was about 3 eV too low, and that of an oxide of Al and Ti 1.5 eV too high. So a change in the barrier for electrons between insulators was no better than predicting none.", "caveats": ["By our own rule, a cell is partly crystallised if its cations' strongest Bragg peak is over half a perfect crystal's. Glassy ones have 0.15 to 0.4 of it, and some lie between.", "The hybrid's gaps of these glasses can miss those of real films by about 2 eV either way. Silica's is 9.9 eV against a measured 8.9 (Afanas'ev and Stesmans, 2000), and MgO's barriers on GaN are 2.3 eV for holes and 0.1 for electrons, against a measured 1.2 and 2.8 (Supardan and colleagues, 2019)."], "quench_ps": 14.4, "partly_crystallised": false, "strongest_bragg_peak_of_the_cations": 0.305, "barriers_ev": {"electrons": 0.321, "holes": 1.973}, "r2scan_gap_at_one_k_point_ev": 2.388, "largest_force_left_ev_angstrom": 0.044, "structure_from_learned_potential": {"lattice_angstrom": [[9.228, 5.328, 0.0], [-9.228, 5.328, 0.0], [0.0, 0.0, 45.541]], "sites_fractional": [["Si", 1.0, 0.4996, 0.6015], ["Si", 0.1647, 0.8333, 0.6018], ["Si", 0.9997, 0.0055, 0.6027], ["Si", 0.1671, 0.3348, 0.6029], ["Si", 0.3348, 0.6719, 0.6028], ["Si", 0.3331, 0.1703, 0.6037], ["Si", 0.5001, 0.5028, 0.6018], ["Si", 0.6679, 0.8356, 0.6029], ["Si", 0.4994, 0.0021, 0.6019], ["Si", 0.6667, 0.3347, 0.6009], ["Si", 0.8362, 0.6704, 0.6014], ["Si", 0.8319, 0.1681, 0.6017], ["C", 0.167, 0.6679, 0.5879], ["C", 0.3324, 0.0017, 0.589], ["C", 0.167, 0.1689, 0.5884], ["C", 0.3332, 0.503, 0.5889], ["C", 0.5019, 0.8366, 0.5884], ["C", 0.5003, 0.3358, 0.5882], ["C", 0.668, 0.669, 0.5884], ["C", 0.8323, 0.002, 0.5883], ["C", 0.666, 0.1679, 0.5879], ["C", 0.8333, 0.5019, 0.5878], ["C", 0.0004, 0.8377, 0.5884], ["C", 0.9998, 0.3328, 0.5883], ["Si", 0.167, 0.6669, 0.5466], ["Si", 0.3329, 0.0003, 0.547], ["Si", 0.1667, 0.1669, 0.547], ["Si", 0.333, 0.5004, 0.547], ["Si", 0.5004, 0.8339, 0.5468], ["Si", 0.4998, 0.3337, 0.5467], ["Si", 0.6668, 0.6671, 0.5467], ["Si", 0.8331, 0.0003, 0.5467], ["Si", 0.6665, 0.1666, 0.5464], ["Si", 0.8332, 0.5004, 0.5464], ["Si", 0.0001, 0.8344, 0.5467], ["Si", 0.0001, 0.3329, 0.5467], ["C", 0.1667, 0.5, 0.5328], ["C", 0.3333, 0.8333, 0.5328], ["C", 0.1667, 1.0, 0.5328], ["C", 0.3333, 0.3333, 0.5328], ["C", 0.5, 0.6667, 0.5328], ["C", 0.5, 0.1667, 0.5328], ["C", 0.6667, 0.5, 0.5328], ["C", 0.8333, 0.8333, 0.5328], ["C", 0.6667, 1.0, 0.5328], ["C", 0.8333, 0.3333, 0.5328], ["C", 0.0, 0.6667, 0.5328], ["C", 0.0, 0.1667, 0.5328], ["Si", 0.1667, 0.5, 0.4912], ["Si", 0.3333, 0.8333, 0.4912], ["Si", 0.1667, 1.0, 0.4912], ["Si", 0.3333, 0.3333, 0.4912], ["Si", 0.5, 0.6667, 0.4912], ["Si", 0.5, 0.1667, 0.4912], ["Si", 0.6667, 0.5, 0.4912], ["Si", 0.8333, 0.8333, 0.4912], ["Si", 0.6667, 1.0, 0.4912], ["Si", 0.8333, 0.3333, 0.4912], ["Si", 0.0, 0.6667, 0.4912], ["Si", 0.0, 0.1667, 0.4912], ["C", 0.1667, 0.6667, 0.4773], ["C", 0.3333, 0.0, 0.4773], ["C", 0.1667, 0.1667, 0.4773], ["C", 0.3333, 0.5, 0.4773], ["C", 0.5, 0.8333, 0.4773], ["C", 0.5, 0.3333, 0.4773], ["C", 0.6667, 0.6667, 0.4773], ["C", 0.8333, 0.0, 0.4773], ["C", 0.6667, 0.1667, 0.4773], ["C", 0.8333, 0.5, 0.4773], ["C", 0.0, 0.8333, 0.4773], ["C", 0.0, 0.3333, 0.4773], ["Si", 0.1667, 0.6667, 0.4359], ["Si", 0.3333, 0.0, 0.4359], ["Si", 0.1667, 0.1667, 0.4359], ["Si", 0.3333, 0.5, 0.4359], ["Si", 0.5, 0.8333, 0.4359], ["Si", 0.5, 0.3333, 0.4359], ["Si", 0.6667, 0.6667, 0.4359], ["Si", 0.8333, 0.0, 0.4359], ["Si", 0.6667, 0.1667, 0.4359], ["Si", 0.8333, 0.5, 0.4359], ["Si", 0.0, 0.8333, 0.4359], ["Si", 0.0, 0.3333, 0.4359], ["C", 1.0, 0.5, 0.4222], ["C", 0.1667, 0.8333, 0.4222], ["C", 0.0, 0.0, 0.4222], ["C", 0.1667, 0.3333, 0.4222], ["C", 0.3333, 0.6667, 0.4222], ["C", 0.3333, 0.1667, 0.4222], ["C", 0.5, 0.5, 0.4222], ["C", 0.6667, 0.8333, 0.4222], ["C", 0.5, 1.0, 0.4222], ["C", 0.6667, 0.3333, 0.4222], ["C", 0.8333, 0.6667, 0.4222], ["C", 0.8333, 0.1667, 0.4222], ["Si", 1.0, 0.5, 0.3806], ["Si", 0.1667, 0.8333, 0.3806], ["Si", 0.0, 0.0, 0.3806], ["Si", 0.1667, 0.3333, 0.3806], ["Si", 0.3333, 0.6667, 0.3806], ["Si", 0.3333, 0.1667, 0.3806], ["Si", 0.5, 0.5, 0.3806], ["Si", 0.6667, 0.8333, 0.3806], ["Si", 0.5, 1.0, 0.3806], ["Si", 0.6667, 0.3333, 0.3806], ["Si", 0.8333, 0.6667, 0.3806], ["Si", 0.8333, 0.1667, 0.3806], ["C", 0.1667, 0.6667, 0.3668], ["C", 0.3333, 0.0, 0.3668], ["C", 0.1667, 0.1667, 0.3668], ["C", 0.3333, 0.5, 0.3668], ["C", 0.5, 0.8333, 0.3668], ["C", 0.5, 0.3333, 0.3668], ["C", 0.6667, 0.6667, 0.3668], ["C", 0.8333, 0.0, 0.3668], ["C", 0.6667, 0.1667, 0.3668], ["C", 0.8333, 0.5, 0.3668], ["C", 0.0, 0.8333, 0.3668], ["C", 0.0, 0.3333, 0.3668], ["H", 0.1667, 0.6667, 0.3433], ["H", 0.3333, 0.0, 0.3433], ["H", 0.1667, 0.1667, 0.3433], ["H", 0.3333, 0.5, 0.3433], ["H", 0.5, 0.8333, 0.3433], ["H", 0.5, 0.3333, 0.3433], ["H", 0.6667, 0.6667, 0.3433], ["H", 0.8333, 0.0, 0.3433], ["H", 0.6667, 0.1667, 0.3433], ["H", 0.8333, 0.5, 0.3433], ["H", 0.0, 0.8333, 0.3433], ["H", 0.0, 0.3333, 0.3433], ["Si", 0.9959, 0.4991, 0.9997], ["Si", 0.1636, 0.8326, 0.998], ["Si", 0.9986, 0.999, 0.0009], ["Si", 0.1653, 0.332, 0.001], ["Si", 0.3299, 0.6622, 0.9999], ["Si", 0.3341, 0.1659, 0.9994], ["Si", 0.4987, 0.4992, 0.0015], ["Si", 0.6646, 0.8335, 0.0012], ["Si", 0.4956, 0.9956, 0.9993], ["Si", 0.6655, 0.3336, 0.9992], ["Si", 0.8317, 0.6659, 0.0019], ["Si", 0.8327, 0.1658, 0.9995], ["C", 0.1643, 0.6667, 0.0127], ["C", 0.3294, 0.9969, 0.0131], ["C", 0.1656, 0.1652, 0.0138], ["C", 0.3316, 0.4978, 0.0143], ["C", 0.496, 0.8302, 0.0139], ["C", 0.4998, 0.3329, 0.0139], ["C", 0.6655, 0.6658, 0.0146], ["C", 0.8331, 0.0003, 0.0142], ["C", 0.6646, 0.1654, 0.0124], ["C", 0.8312, 0.4988, 0.0141], ["C", 0.9995, 0.8329, 0.0135], ["C", 0.9988, 0.334, 0.0136], ["Si", 0.1665, 0.6672, 0.0548], ["Si", 0.3324, 0.999, 0.0548], ["Si", 0.1665, 0.1664, 0.0553], ["Si", 0.333, 0.4997, 0.0556], ["Si", 0.499, 0.8328, 0.0552], ["Si", 0.5001, 0.3331, 0.0553], ["Si", 0.6664, 0.6664, 0.0558], ["Si", 0.8335, 0.0004, 0.0554], ["Si", 0.6662, 0.1664, 0.0546], ["Si", 0.8328, 0.4994, 0.0555], ["Si", 0.0005, 0.8336, 0.0554], ["Si", 0.9997, 0.3336, 0.0552], ["C", 0.1667, 0.5, 0.069], ["C", 0.3333, 0.8333, 0.069], ["C", 0.1667, 1.0, 0.069], ["C", 0.3333, 0.3333, 0.069], ["C", 0.5, 0.6667, 0.069], ["C", 0.5, 0.1667, 0.069], ["C", 0.6667, 0.5, 0.069], ["C", 0.8333, 0.8333, 0.069], ["C", 0.6667, 1.0, 0.069], ["C", 0.8333, 0.3333, 0.069], ["C", 0.0, 0.6667, 0.069], ["C", 0.0, 0.1667, 0.069], ["Si", 0.1667, 0.5, 0.1106], ["Si", 0.3333, 0.8333, 0.1106], ["Si", 0.1667, 1.0, 0.1106], ["Si", 0.3333, 0.3333, 0.1106], ["Si", 0.5, 0.6667, 0.1106], ["Si", 0.5, 0.1667, 0.1106], ["Si", 0.6667, 0.5, 0.1106], ["Si", 0.8333, 0.8333, 0.1106], ["Si", 0.6667, 1.0, 0.1106], ["Si", 0.8333, 0.3333, 0.1106], ["Si", 0.0, 0.6667, 0.1106], ["Si", 0.0, 0.1667, 0.1106], ["C", 0.1667, 0.6667, 0.1244], ["C", 0.3333, 0.0, 0.1244], ["C", 0.1667, 0.1667, 0.1244], ["C", 0.3333, 0.5, 0.1244], ["C", 0.5, 0.8333, 0.1244], ["C", 0.5, 0.3333, 0.1244], ["C", 0.6667, 0.6667, 0.1244], ["C", 0.8333, 0.0, 0.1244], ["C", 0.6667, 0.1667, 0.1244], ["C", 0.8333, 0.5, 0.1244], ["C", 0.0, 0.8333, 0.1244], ["C", 0.0, 0.3333, 0.1244], ["Si", 0.1667, 0.6667, 0.1659], ["Si", 0.3333, 0.0, 0.1659], ["Si", 0.1667, 0.1667, 0.1659], ["Si", 0.3333, 0.5, 0.1659], ["Si", 0.5, 0.8333, 0.1659], ["Si", 0.5, 0.3333, 0.1659], ["Si", 0.6667, 0.6667, 0.1659], ["Si", 0.8333, 0.0, 0.1659], ["Si", 0.6667, 0.1667, 0.1659], ["Si", 0.8333, 0.5, 0.1659], ["Si", 0.0, 0.8333, 0.1659], ["Si", 0.0, 0.3333, 0.1659], ["C", 1.0, 0.5, 0.1796], ["C", 0.1667, 0.8333, 0.1796], ["C", 0.0, 0.0, 0.1796], ["C", 0.1667, 0.3333, 0.1796], ["C", 0.3333, 0.6667, 0.1796], ["C", 0.3333, 0.1667, 0.1796], ["C", 0.5, 0.5, 0.1796], ["C", 0.6667, 0.8333, 0.1796], ["C", 0.5, 1.0, 0.1796], ["C", 0.6667, 0.3333, 0.1796], ["C", 0.8333, 0.6667, 0.1796], ["C", 0.8333, 0.1667, 0.1796], ["Si", 1.0, 0.5, 0.2212], ["Si", 0.1667, 0.8333, 0.2212], ["Si", 0.0, 0.0, 0.2212], ["Si", 0.1667, 0.3333, 0.2212], ["Si", 0.3333, 0.6667, 0.2212], ["Si", 0.3333, 0.1667, 0.2212], ["Si", 0.5, 0.5, 0.2212], ["Si", 0.6667, 0.8333, 0.2212], ["Si", 0.5, 1.0, 0.2212], ["Si", 0.6667, 0.3333, 0.2212], ["Si", 0.8333, 0.6667, 0.2212], ["Si", 0.8333, 0.1667, 0.2212], ["C", 0.1667, 0.6667, 0.235], ["C", 0.3333, 0.0, 0.235], ["C", 0.1667, 0.1667, 0.235], ["C", 0.3333, 0.5, 0.235], ["C", 0.5, 0.8333, 0.235], ["C", 0.5, 0.3333, 0.235], ["C", 0.6667, 0.6667, 0.235], ["C", 0.8333, 0.0, 0.235], ["C", 0.6667, 0.1667, 0.235], ["C", 0.8333, 0.5, 0.235], ["C", 0.0, 0.8333, 0.235], ["C", 0.0, 0.3333, 0.235], ["H", 0.1667, 0.6667, 0.2585], ["H", 0.3333, 0.0, 0.2585], ["H", 0.1667, 0.1667, 0.2585], ["H", 0.3333, 0.5, 0.2585], ["H", 0.5, 0.8333, 0.2585], ["H", 0.5, 0.3333, 0.2585], ["H", 0.6667, 0.6667, 0.2585], ["H", 0.8333, 0.0, 0.2585], ["H", 0.6667, 0.1667, 0.2585], ["H", 0.8333, 0.5, 0.2585], ["H", 0.0, 0.8333, 0.2585], ["H", 0.0, 0.3333, 0.2585], ["Ga", 0.1782, 0.016, 0.6996], ["Sc", 0.875, 0.5893, 0.7742], ["Sc", 0.6947, 0.6193, 0.8222], ["O", 0.1567, 0.8197, 0.6378], ["Ga", 0.0862, 0.1896, 0.8272], ["O", 0.8734, 0.0307, 0.7652], ["Sc", 0.0692, 0.4295, 0.7788], ["Ga", 0.1718, 0.3212, 0.8944], ["Ga", 0.9344, 0.6838, 0.7153], ["Sc", 0.8302, 0.3593, 0.7202], ["O", 0.003, 0.0009, 0.9636], ["O", 0.8732, 0.7622, 0.7981], ["O", 0.1658, 0.3301, 0.6389], ["O", 0.6158, 0.7423, 0.8047], ["O", 0.1578, 0.8722, 0.7835], ["O", 0.6675, 0.0378, 0.816], ["Sc", 0.325, 0.8486, 0.6673], ["O", 0.6635, 0.4979, 0.9183], ["O", 0.1548, 0.3286, 0.7508], ["O", 0.4891, 0.9803, 0.9641], ["O", 0.2377, 0.6046, 0.7501], ["O", 0.8221, 0.1695, 0.6386], ["O", 0.3378, 0.1851, 0.6388], ["O", 0.8801, 0.0225, 0.6942], ["Sc", 0.5205, 0.0057, 0.7218], ["O", 0.0308, 0.5732, 0.7996], ["Ga", 0.1909, 0.7518, 0.8064], ["O", 0.9962, 0.3256, 0.702], ["Sc", 0.0153, 0.7475, 0.8767], ["O", 0.3753, 0.7874, 0.7985], ["O", 0.4002, 0.7087, 0.8523], ["O", 0.3485, 0.5145, 0.691], ["O", 0.6653, 0.8549, 0.8788], ["Sc", 0.3352, 0.333, 0.6669], ["Ga", 0.4188, 0.7231, 0.7627], ["O", 0.1468, 0.8253, 0.9607], ["Ga", 0.0001, 0.1664, 0.9469], ["O", 0.0011, 0.1571, 0.9068], ["Sc", 0.6701, 0.496, 0.6623], ["O", 0.6716, 0.3511, 0.9631], ["O", 0.3506, 0.6935, 0.6384], ["Ga", 0.5831, 0.3054, 0.7706], ["O", 0.5228, 0.527, 0.8514], ["Ga", 0.3535, 0.519, 0.8391], ["O", 0.1291, 0.816, 0.8397], ["O", 0.6649, 0.8302, 0.9661], ["O", 0.6675, 0.3279, 0.6376], ["Ga", 0.8087, 0.1331, 0.7888], ["O", 0.6721, 0.1759, 0.6968], ["O", 0.1844, 0.4854, 0.9132], ["Ga", 0.3336, 0.4943, 0.9399], ["Ga", 0.9943, 0.8468, 0.9387], ["Ga", 0.0474, 0.9095, 0.8151], ["O", 0.8094, 0.792, 0.9187], ["Ga", 0.4074, 0.9821, 0.9304], ["O", 0.8044, 0.7025, 0.7409], ["Sc", 0.7356, 0.8219, 0.7659], ["O", 0.9831, 0.5055, 0.9635], ["O", 0.5813, 0.8836, 0.7498], ["O", 0.3412, 0.8083, 0.9107], ["O", 0.979, 0.5679, 0.7382], ["O", 0.9765, 0.6204, 0.9139], ["Ga", 0.5405, 0.8484, 0.8223], ["O", 0.1642, 0.1792, 0.6895], ["Ga", 0.8207, 0.5091, 0.9411], ["Sc", 0.9943, 0.1934, 0.6666], ["O", 0.8321, 0.6707, 0.9649], ["O", 0.1316, 0.0396, 0.7378], ["Sc", 0.2736, 0.0748, 0.7689], ["O", 0.4974, 0.643, 0.9164], ["Sc", 0.4973, 0.6899, 0.6681], ["O", 0.6719, 0.6726, 0.6868], ["O", 0.6721, 0.8292, 0.6389], ["O", 0.1538, 0.6708, 0.6862], ["Sc", 0.1557, 0.6348, 0.9338], ["O", 0.165, 0.3277, 0.9644], ["O", 0.3464, 0.1704, 0.9644], ["O", 0.693, 0.4556, 0.7986], ["O", 0.1991, 0.3409, 0.855], ["O", 0.9944, 0.4949, 0.6368], ["O", 0.012, 0.8361, 0.6893], ["Sc", 0.884, 0.9525, 0.8847], ["O", 0.3094, 0.6348, 0.9641], ["Sc", 0.6464, 0.624, 0.887], ["O", 0.3364, 0.9908, 0.6995], ["Sc", 0.1824, 0.5251, 0.7091], ["O", 0.4064, 0.2998, 0.772], ["Ga", 0.0103, 0.6447, 0.6587], ["O", 0.9794, 0.0061, 0.8454], ["O", 0.8477, 0.1666, 0.964], ["Sc", 0.4779, 0.2972, 0.9323], ["O", 0.1697, 0.107, 0.8047], ["O", 0.9853, 0.0125, 0.6385], ["O", 0.9815, 0.2585, 0.809], ["O", 0.4869, 0.1113, 0.7588], ["O", 0.8203, 0.6954, 0.8607], ["Ga", 0.4738, 0.7719, 0.8907], ["Ga", 0.3342, 0.419, 0.7685], ["O", 0.5038, 0.0121, 0.6386], ["Sc", 0.5939, 0.5343, 0.7223], ["O", 0.4627, 0.1383, 0.9097], ["Ga", 0.6556, 0.6838, 0.9448], ["O", 0.2769, 0.4758, 0.8022], ["O", 0.6916, 0.4227, 0.7404], ["O", 0.4937, 0.59, 0.754], ["O", 0.5164, 0.3804, 0.6908], ["O", 0.4768, 0.84, 0.6915], ["O", 0.3289, 0.3448, 0.9158], ["O", 0.4988, 0.5097, 0.9648], ["O", 0.8491, 0.5318, 0.687], ["Ga", 0.6613, 0.1673, 0.6568], ["O", 0.8474, 0.2878, 0.7623], ["Sc", 0.8443, 0.8599, 0.668], ["Sc", 0.0151, 0.1406, 0.7303], ["O", 0.5028, 0.5067, 0.6382], ["O", 0.8457, 0.6721, 0.6381], ["O", 0.0648, 0.9171, 0.9013]]}, "structure_after_r2scan": {"lattice_angstrom": [[9.228, 5.328, 0.0], [-9.228, 5.328, 0.0], [0.0, 0.0, 45.541]], "sites_fractional": [["Si", 0.0005, 0.4989, 0.6013], ["Si", 0.1656, 0.8324, 0.6015], ["Si", 0.0002, 0.0043, 0.6024], ["Si", 0.1676, 0.3337, 0.6026], ["Si", 0.3354, 0.671, 0.6025], ["Si", 0.3337, 0.1691, 0.6033], ["Si", 0.5007, 0.5018, 0.6015], ["Si", 0.6687, 0.8345, 0.6026], ["Si", 0.4999, 0.001, 0.6016], ["Si", 0.6671, 0.3335, 0.6006], ["Si", 0.8367, 0.6694, 0.6012], ["Si", 0.8326, 0.1672, 0.6014], ["C", 0.1675, 0.667, 0.5878], ["C", 0.333, 0.0008, 0.5889], ["C", 0.1675, 0.1678, 0.5883], ["C", 0.3337, 0.5021, 0.5889], ["C", 0.5026, 0.8358, 0.5883], ["C", 0.5009, 0.3348, 0.5881], ["C", 0.6684, 0.668, 0.5883], ["C", 0.8329, 0.0012, 0.5882], ["C", 0.6665, 0.167, 0.5878], ["C", 0.8337, 0.501, 0.5877], ["C", 0.0012, 0.8369, 0.5883], ["C", 0.0004, 0.3324, 0.5883], ["Si", 0.1671, 0.6666, 0.5466], ["Si", 0.333, 0.0, 0.547], ["Si", 0.1667, 0.1666, 0.5469], ["Si", 0.3331, 0.5002, 0.5469], ["Si", 0.5006, 0.8338, 0.5468], ["Si", 0.4999, 0.3336, 0.5467], ["Si", 0.667, 0.6668, 0.5467], ["Si", 0.8331, 0.0001, 0.5467], ["Si", 0.6665, 0.1664, 0.5463], ["Si", 0.8331, 0.5003, 0.5464], ["Si", 0.0003, 0.8343, 0.5467], ["Si", 0.0002, 0.3328, 0.5467], ["C", 0.1667, 0.5, 0.5328], ["C", 0.3333, 0.8333, 0.5328], ["C", 0.1667, 1.0, 0.5328], ["C", 0.3333, 0.3333, 0.5328], ["C", 0.5, 0.6667, 0.5328], ["C", 0.5, 0.1667, 0.5328], ["C", 0.6667, 0.5, 0.5328], ["C", 0.8333, 0.8333, 0.5328], ["C", 0.6667, 1.0, 0.5328], ["C", 0.8333, 0.3333, 0.5328], ["C", 0.0, 0.6667, 0.5328], ["C", 0.0, 0.1667, 0.5328], ["Si", 0.1667, 0.5, 0.4912], ["Si", 0.3333, 0.8333, 0.4912], ["Si", 0.1667, 1.0, 0.4912], ["Si", 0.3333, 0.3333, 0.4912], ["Si", 0.5, 0.6667, 0.4912], ["Si", 0.5, 0.1667, 0.4912], ["Si", 0.6667, 0.5, 0.4912], ["Si", 0.8333, 0.8333, 0.4912], ["Si", 0.6667, 1.0, 0.4912], ["Si", 0.8333, 0.3333, 0.4912], ["Si", 0.0, 0.6667, 0.4912], ["Si", 0.0, 0.1667, 0.4912], ["C", 0.1667, 0.6667, 0.4773], ["C", 0.3333, 0.0, 0.4773], ["C", 0.1667, 0.1667, 0.4773], ["C", 0.3333, 0.5, 0.4773], ["C", 0.5, 0.8333, 0.4773], ["C", 0.5, 0.3333, 0.4773], ["C", 0.6667, 0.6667, 0.4773], ["C", 0.8333, 0.0, 0.4773], ["C", 0.6667, 0.1667, 0.4773], ["C", 0.8333, 0.5, 0.4773], ["C", 0.0, 0.8333, 0.4773], ["C", 0.0, 0.3333, 0.4773], ["Si", 0.1667, 0.6667, 0.4359], ["Si", 0.3333, 0.0, 0.4359], ["Si", 0.1667, 0.1667, 0.4359], ["Si", 0.3333, 0.5, 0.4359], ["Si", 0.5, 0.8333, 0.4359], ["Si", 0.5, 0.3333, 0.4359], ["Si", 0.6667, 0.6667, 0.4359], ["Si", 0.8333, 0.0, 0.4359], ["Si", 0.6667, 0.1667, 0.4359], ["Si", 0.8333, 0.5, 0.4359], ["Si", 0.0, 0.8333, 0.4359], ["Si", 0.0, 0.3333, 0.4359], ["C", 1.0, 0.5, 0.4222], ["C", 0.1667, 0.8333, 0.4222], ["C", 0.0, 0.0, 0.4222], ["C", 0.1667, 0.3333, 0.4222], ["C", 0.3333, 0.6667, 0.4222], ["C", 0.3333, 0.1667, 0.4222], ["C", 0.5, 0.5, 0.4222], ["C", 0.6667, 0.8333, 0.4222], ["C", 0.5, 1.0, 0.4222], ["C", 0.6667, 0.3333, 0.4222], ["C", 0.8333, 0.6667, 0.4222], ["C", 0.8333, 0.1667, 0.4222], ["Si", 1.0, 0.5, 0.3806], ["Si", 0.1667, 0.8333, 0.3806], ["Si", 0.0, 0.0, 0.3806], ["Si", 0.1667, 0.3333, 0.3806], ["Si", 0.3333, 0.6667, 0.3806], ["Si", 0.3333, 0.1667, 0.3806], ["Si", 0.5, 0.5, 0.3806], ["Si", 0.6667, 0.8333, 0.3806], ["Si", 0.5, 1.0, 0.3806], ["Si", 0.6667, 0.3333, 0.3806], ["Si", 0.8333, 0.6667, 0.3806], ["Si", 0.8333, 0.1667, 0.3806], ["C", 0.1667, 0.6667, 0.3668], ["C", 0.3333, 0.0, 0.3668], ["C", 0.1667, 0.1667, 0.3668], ["C", 0.3333, 0.5, 0.3668], ["C", 0.5, 0.8333, 0.3668], ["C", 0.5, 0.3333, 0.3668], ["C", 0.6667, 0.6667, 0.3668], ["C", 0.8333, 0.0, 0.3668], ["C", 0.6667, 0.1667, 0.3668], ["C", 0.8333, 0.5, 0.3668], ["C", 0.0, 0.8333, 0.3668], ["C", 0.0, 0.3333, 0.3668], ["H", 0.1667, 0.6667, 0.3433], ["H", 0.3333, 0.0, 0.3433], ["H", 0.1667, 0.1667, 0.3433], ["H", 0.3333, 0.5, 0.3433], ["H", 0.5, 0.8333, 0.3433], ["H", 0.5, 0.3333, 0.3433], ["H", 0.6667, 0.6667, 0.3433], ["H", 0.8333, 0.0, 0.3433], ["H", 0.6667, 0.1667, 0.3433], ["H", 0.8333, 0.5, 0.3433], ["H", 0.0, 0.8333, 0.3433], ["H", 0.0, 0.3333, 0.3433], ["Si", 0.9966, 0.4981, 0.9995], ["Si", 0.1641, 0.832, 0.9978], ["Si", 0.9986, 0.998, 0.0007], ["Si", 0.1659, 0.3311, 0.0007], ["Si", 0.3308, 0.6616, 0.9997], ["Si", 0.3345, 0.1654, 0.9992], ["Si", 0.4997, 0.4989, 0.0012], ["Si", 0.6652, 0.8341, 0.0011], ["Si", 0.4961, 0.995, 0.9991], ["Si", 0.6661, 0.3327, 0.9993], ["Si", 0.832, 0.665, 0.0016], ["Si", 0.8333, 0.1652, 0.9992], ["C", 0.1652, 0.666, 0.0124], ["C", 0.3302, 0.9967, 0.0129], ["C", 0.1659, 0.1644, 0.0135], ["C", 0.3324, 0.4972, 0.014], ["C", 0.4965, 0.8298, 0.0138], ["C", 0.5002, 0.3326, 0.0137], ["C", 0.6661, 0.6658, 0.0143], ["C", 0.8335, 0.9999, 0.0141], ["C", 0.6651, 0.1645, 0.0123], ["C", 0.832, 0.4985, 0.014], ["C", 0.9995, 0.8321, 0.0133], ["C", 0.9995, 0.3334, 0.0134], ["Si", 0.1667, 0.6671, 0.0547], ["Si", 0.3323, 0.9988, 0.0547], ["Si", 0.1665, 0.1662, 0.0552], ["Si", 0.333, 0.4994, 0.0555], ["Si", 0.4989, 0.8326, 0.0551], ["Si", 0.5001, 0.333, 0.0552], ["Si", 0.6665, 0.6662, 0.0556], ["Si", 0.8335, 0.0003, 0.0554], ["Si", 0.6663, 0.1662, 0.0546], ["Si", 0.8329, 0.4993, 0.0554], ["Si", 0.0005, 0.8334, 0.0552], ["Si", 0.9998, 0.3334, 0.0551], ["C", 0.1667, 0.5, 0.069], ["C", 0.3333, 0.8333, 0.069], ["C", 0.1667, 1.0, 0.069], ["C", 0.3333, 0.3333, 0.069], ["C", 0.5, 0.6667, 0.069], ["C", 0.5, 0.1667, 0.069], ["C", 0.6667, 0.5, 0.069], ["C", 0.8333, 0.8333, 0.069], ["C", 0.6667, 1.0, 0.069], ["C", 0.8333, 0.3333, 0.069], ["C", 0.0, 0.6667, 0.069], ["C", 0.0, 0.1667, 0.069], ["Si", 0.1667, 0.5, 0.1106], ["Si", 0.3333, 0.8333, 0.1106], ["Si", 0.1667, 1.0, 0.1106], ["Si", 0.3333, 0.3333, 0.1106], ["Si", 0.5, 0.6667, 0.1106], ["Si", 0.5, 0.1667, 0.1106], ["Si", 0.6667, 0.5, 0.1106], ["Si", 0.8333, 0.8333, 0.1106], ["Si", 0.6667, 1.0, 0.1106], ["Si", 0.8333, 0.3333, 0.1106], ["Si", 0.0, 0.6667, 0.1106], ["Si", 0.0, 0.1667, 0.1106], ["C", 0.1667, 0.6667, 0.1244], ["C", 0.3333, 0.0, 0.1244], ["C", 0.1667, 0.1667, 0.1244], ["C", 0.3333, 0.5, 0.1244], ["C", 0.5, 0.8333, 0.1244], ["C", 0.5, 0.3333, 0.1244], ["C", 0.6667, 0.6667, 0.1244], ["C", 0.8333, 0.0, 0.1244], ["C", 0.6667, 0.1667, 0.1244], ["C", 0.8333, 0.5, 0.1244], ["C", 0.0, 0.8333, 0.1244], ["C", 0.0, 0.3333, 0.1244], ["Si", 0.1667, 0.6667, 0.1659], ["Si", 0.3333, 0.0, 0.1659], ["Si", 0.1667, 0.1667, 0.1659], ["Si", 0.3333, 0.5, 0.1659], ["Si", 0.5, 0.8333, 0.1659], ["Si", 0.5, 0.3333, 0.1659], ["Si", 0.6667, 0.6667, 0.1659], ["Si", 0.8333, 0.0, 0.1659], ["Si", 0.6667, 0.1667, 0.1659], ["Si", 0.8333, 0.5, 0.1659], ["Si", 0.0, 0.8333, 0.1659], ["Si", 0.0, 0.3333, 0.1659], ["C", 1.0, 0.5, 0.1796], ["C", 0.1667, 0.8333, 0.1796], ["C", 0.0, 0.0, 0.1796], ["C", 0.1667, 0.3333, 0.1796], ["C", 0.3333, 0.6667, 0.1796], ["C", 0.3333, 0.1667, 0.1796], ["C", 0.5, 0.5, 0.1796], ["C", 0.6667, 0.8333, 0.1796], ["C", 0.5, 1.0, 0.1796], ["C", 0.6667, 0.3333, 0.1796], ["C", 0.8333, 0.6667, 0.1796], ["C", 0.8333, 0.1667, 0.1796], ["Si", 1.0, 0.5, 0.2212], ["Si", 0.1667, 0.8333, 0.2212], ["Si", 0.0, 0.0, 0.2212], ["Si", 0.1667, 0.3333, 0.2212], ["Si", 0.3333, 0.6667, 0.2212], ["Si", 0.3333, 0.1667, 0.2212], ["Si", 0.5, 0.5, 0.2212], ["Si", 0.6667, 0.8333, 0.2212], ["Si", 0.5, 1.0, 0.2212], ["Si", 0.6667, 0.3333, 0.2212], ["Si", 0.8333, 0.6667, 0.2212], ["Si", 0.8333, 0.1667, 0.2212], ["C", 0.1667, 0.6667, 0.235], ["C", 0.3333, 0.0, 0.235], ["C", 0.1667, 0.1667, 0.235], ["C", 0.3333, 0.5, 0.235], ["C", 0.5, 0.8333, 0.235], ["C", 0.5, 0.3333, 0.235], ["C", 0.6667, 0.6667, 0.235], ["C", 0.8333, 0.0, 0.235], ["C", 0.6667, 0.1667, 0.235], ["C", 0.8333, 0.5, 0.235], ["C", 0.0, 0.8333, 0.235], ["C", 0.0, 0.3333, 0.235], ["H", 0.1667, 0.6667, 0.2585], ["H", 0.3333, 0.0, 0.2585], ["H", 0.1667, 0.1667, 0.2585], ["H", 0.3333, 0.5, 0.2585], ["H", 0.5, 0.8333, 0.2585], ["H", 0.5, 0.3333, 0.2585], ["H", 0.6667, 0.6667, 0.2585], ["H", 0.8333, 0.0, 0.2585], ["H", 0.6667, 0.1667, 0.2585], ["H", 0.8333, 0.5, 0.2585], ["H", 0.0, 0.8333, 0.2585], ["H", 0.0, 0.3333, 0.2585], ["Ga", 0.1827, 0.0134, 0.6992], ["Sc", 0.8818, 0.5838, 0.7739], ["Sc", 0.7011, 0.6144, 0.8222], ["O", 0.1592, 0.8188, 0.6376], ["Ga", 0.094, 0.1832, 0.8272], ["O", 0.8797, 0.0253, 0.7646], ["Sc", 0.0769, 0.4232, 0.7788], ["Ga", 0.1759, 0.3183, 0.8945], ["Ga", 0.9456, 0.6824, 0.715], ["Sc", 0.8351, 0.3546, 0.7196], ["O", 0.0018, 0.9985, 0.9633], ["O", 0.8794, 0.756, 0.798], ["O", 0.1668, 0.3275, 0.6386], ["O", 0.6215, 0.7363, 0.8044], ["O", 0.1634, 0.865, 0.7828], ["O", 0.6753, 0.0313, 0.8152], ["Sc", 0.3272, 0.8464, 0.6667], ["O", 0.6697, 0.4862, 0.9168], ["O", 0.1625, 0.328, 0.7497], ["O", 0.4888, 0.9781, 0.964], ["O", 0.2455, 0.6032, 0.7502], ["O", 0.8236, 0.1678, 0.6383], ["O", 0.339, 0.1827, 0.6385], ["O", 0.8837, 0.0199, 0.6941], ["Sc", 0.525, 0.0002, 0.7212], ["O", 0.038, 0.568, 0.7989], ["Ga", 0.1979, 0.7465, 0.8062], ["O", 0.0008, 0.323, 0.7013], ["Sc", 0.0201, 0.7454, 0.8766], ["O", 0.3832, 0.7836, 0.7986], ["O", 0.4056, 0.7004, 0.8522], ["O", 0.347, 0.5109, 0.6898], ["O", 0.669, 0.8597, 0.8774], ["Sc", 0.3372, 0.331, 0.6662], ["Ga", 0.4266, 0.7189, 0.7629], ["O", 0.1455, 0.8223, 0.9606], ["Ga", 0.0012, 0.1652, 0.9469], ["O", 0.0039, 0.1549, 0.9068], ["Sc", 0.6721, 0.4945, 0.6617], ["O", 0.6728, 0.3494, 0.9631], ["O", 0.3514, 0.6914, 0.6382], ["Ga", 0.5876, 0.2998, 0.7705], ["O", 0.5291, 0.5216, 0.8512], ["Ga", 0.3594, 0.5117, 0.839], ["O", 0.1322, 0.8088, 0.8393], ["O", 0.6664, 0.8336, 0.9659], ["O", 0.6685, 0.3262, 0.6374], ["Ga", 0.8169, 0.1285, 0.7885], ["O", 0.6755, 0.1722, 0.6963], ["O", 0.1888, 0.4843, 0.9127], ["Ga", 0.3364, 0.4917, 0.9398], ["Ga", 0.9944, 0.8438, 0.939], ["Ga", 0.0544, 0.9039, 0.8146], ["O", 0.8072, 0.7865, 0.9181], ["Ga", 0.4187, 0.9811, 0.9292], ["O", 0.813, 0.6979, 0.7407], ["Sc", 0.7429, 0.8169, 0.7656], ["O", 0.9851, 0.504, 0.9632], ["O", 0.5878, 0.8779, 0.7492], ["O", 0.3466, 0.8063, 0.9099], ["O", 0.9856, 0.5628, 0.7377], ["O", 0.9807, 0.6188, 0.9137], ["Ga", 0.5487, 0.8431, 0.8226], ["O", 0.1673, 0.1756, 0.6891], ["Ga", 0.8242, 0.5056, 0.941], ["Sc", 0.9959, 0.1902, 0.6658], ["O", 0.8314, 0.6681, 0.9643], ["O", 0.137, 0.0359, 0.7375], ["Sc", 0.2798, 0.0687, 0.7683], ["O", 0.5024, 0.6407, 0.9158], ["Sc", 0.4989, 0.6868, 0.6675], ["O", 0.6738, 0.6696, 0.6865], ["O", 0.6737, 0.8272, 0.6387], ["O", 0.1551, 0.6686, 0.6861], ["Sc", 0.1599, 0.6338, 0.9339], ["O", 0.1667, 0.3268, 0.964], ["O", 0.3469, 0.1704, 0.9641], ["O", 0.6976, 0.4518, 0.7979], ["O", 0.2049, 0.335, 0.855], ["O", 0.9947, 0.4942, 0.6366], ["O", 0.0164, 0.834, 0.6888], ["Sc", 0.8854, 0.9494, 0.8843], ["O", 0.3122, 0.6336, 0.9637], ["Sc", 0.6507, 0.6132, 0.8873], ["O", 0.3405, 0.9881, 0.6994], ["Sc", 0.186, 0.523, 0.7091], ["O", 0.4108, 0.2937, 0.7703], ["Ga", 0.0125, 0.6446, 0.6584], ["O", 0.9852, 0.9995, 0.8452], ["O", 0.8487, 0.1663, 0.9636], ["Sc", 0.4825, 0.2943, 0.9326], ["O", 0.1763, 0.1009, 0.8043], ["O", 0.9861, 0.0102, 0.6383], ["O", 0.9901, 0.2516, 0.8086], ["O", 0.4931, 0.1062, 0.7586], ["O", 0.8246, 0.692, 0.8609], ["Ga", 0.4789, 0.7678, 0.8901], ["Ga", 0.3409, 0.415, 0.7679], ["O", 0.5044, 0.0102, 0.6384], ["Sc", 0.6036, 0.5306, 0.7221], ["O", 0.4727, 0.1388, 0.9093], ["Ga", 0.6569, 0.688, 0.945], ["O", 0.2851, 0.4696, 0.8019], ["O", 0.6976, 0.4156, 0.7402], ["O", 0.5007, 0.5855, 0.7533], ["O", 0.5199, 0.3786, 0.6905], ["O", 0.4791, 0.8373, 0.6911], ["O", 0.3351, 0.3447, 0.9154], ["O", 0.5028, 0.5106, 0.9643], ["O", 0.8507, 0.5304, 0.687], ["Ga", 0.6625, 0.1653, 0.6563], ["O", 0.8579, 0.2835, 0.7618], ["Sc", 0.846, 0.8568, 0.6675], ["Sc", 0.0207, 0.1379, 0.7296], ["O", 0.5043, 0.5048, 0.638], ["O", 0.8467, 0.6712, 0.6379], ["O", 0.064, 0.9128, 0.9015]]}, "definitions": "The barrier for holes is the channel's valence edge less the insulator's, and that for electrons is the insulator's conduction edge less the channel's. By our own rule, the glass's valence edge passes over one filled level for every 20 anions, which in oxides usually puts it 0.2 to 0.7 eV under the highest, and with nitrogen can put it further. Its conduction edge passes over up to as many empty levels that are spread over fewer than ten atoms.", "run_times": ["r²SCAN and HSE06 on the channel's crystal (8 atoms): 8 s on 16 vCPUs (Intel Xeon).", "melt, quench and vibrations of the glass with PET-MAD, 6 runs (115 atoms): 1,742 to 2,979 s each on 4 vCPUs (AMD EPYC, Intel Xeon).", "r²SCAN relaxation of the glass in the DFT code, 6 runs (115 atoms): 110 to 466 s each on 16 vCPUs (AMD EPYC, Intel Xeon).", "levels of the glass in the DFT code, once with HSE06 and twice with dielectric-dependent PBE0, 6 runs (115 atoms): 327 to 579 s each on 16 vCPUs (AMD EPYC).", "melt and quench of the insulator on the channel with PET-MAD, 10 runs (285 atoms): 1,479 to 2,262 s each on 16 vCPUs (AMD EPYC).", "r²SCAN relaxation of the stack in the DFT code, 10 runs (381 atoms): 180 to 506 s each on 16 vCPUs (AMD EPYC, Intel Xeon)."]}